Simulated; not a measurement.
{"formula": "Sc6TeO12", "space_group": "R-3", "property": "refractive index and optical absorption", "method": {"name": "r²SCAN by independent particles, moved to HSE06's gap, without excitons, local fields, phonons or spin–orbit coupling", "program": "dft", "known_error": "In our tests on 54 crystals with direct gaps over 1.2 eV, it missed the refractive index measured below the gap by 3% on average, while Abbe numbers were about a quarter too high, and absorption near the edge was often only half the measured."}, "notes": ["If p, d or f levels of Te form a band edge, spin–orbit coupling mixes them, which can shrink the spread between polarisations.", "The remaining notes are on the crystal's structure and ground state.", "The gap in r²SCAN is typically 20 to 30% too narrow, by our tests."], "structure": {"cell": {"a": 9.253, "c": 8.736}, "sites": [["Sc", "18f", 0.0341, 0.249, 0.64], ["Te", "3a", 0, 0, 0], ["O", "18f", 0.0252, 0.2182, 0.3959], ["O", "18f", 0.0286, 0.1881, 0.8821]], "relaxed_in": "r²SCAN", "starting_structure": "a calculated one from the Materials Cloud three-dimensional crystals database, as copied in the data set Massive Atomic Diversity"}, "values": {"refractive_index_at_long_wavelengths": 2.01, "electronic_permittivity": 4.02, "refractive_index_at_589_nm": 2.04, "refractive_index_at_589_nm_by_polarisation": {"across c": 2.05, "along c": 2.02}, "birefringence_at_long_wavelengths": 0.034, "birefringence_at_589_nm": 0.037, "abbe_number": 40, "onset_of_direct_absorption_at_1_per_μm_eV": 5.42, "onset_above_band_gap_eV": 0.01, "onset_of_direct_absorption_at_10_per_μm_eV": 6.28, "direct_absorption_at_589_nm_per_μm": 0, "efficiency_of_an_ideal_solar_cell_0.5_μm_thick_by_direct_absorption_percent": 0.0}, "ground_state": {"method": "r²SCAN", "program": "dft", "energy_above_hull_meV_per_atom": 0, "magnetic_order": "none"}, "notes_on_the_results": {"notes": ["Every transition is moved up by 1.10 eV, which makes the least direct gap 5.41 eV, as in HSE06. That is also its band gap.", "The transition across r²SCAN's least direct gap, at Γ, is allowed: its Kane energy 2|p|²/m is 1.3 eV, as a mean over polarisations (0.00 across c and 3.8 along c).", "Some polarisation reaches 1 per μm at 5.41 eV, and at 5.58 eV all of them do, a spread of 0.17 eV. By axis, it is first reached at 5.58 eV across c and 5.41 eV along c.", "Up to 12 eV, the mean ε₂, smoothed, has peaks of 6.1 at 7.8 eV and 7.9 at 9.9 eV.", "The onsets share the error of HSE06's gap. In our tests on crystals other than halides to which it gave 4 to 6 eV, HSE06 missed 14 measured band gaps by 0.4 eV on average, nearly always too narrow, and 28 edges of absorption by as much, either way."]}, "run_times": {"this_property": ["HSE06 single point with band energies (19 atoms, 3×3×3 k-mesh, bands at 5 k-points): 77 s on 16 vCPUs (Intel Xeon).", "r²SCAN single point with independent-particle optics, 2 runs (19 atoms, 100 k-points): 11 s (1 k-point for the optics, 61 empty bands) and 3.0 min (81 empty bands) on 4 vCPUs (AMD EPYC).", "Together these used 33 vCPU-minutes."]}}